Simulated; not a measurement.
{"formula": "SrHfO3", "space_group": "Pnma", "property": "relaxed structure and ground state", "method": {"name": "BEEF-vdW", "program": "VASP 6.6.1", "in_general": "The crystal is relaxed with density functional theory in VASP, a plane-wave PAW code, using BEEF-vdW, a nonlocal van der Waals functional that was trained on molecules, solids and surfaces, with spin. DFT starts from a learned potential's guess (PET-MAD or PET-OMat) where that lies near the starting structure, and from the starting structure too where the guess goes far. A few collinear magnetic orders are tried wherever a moment survives, and the relaxation keeps the starting symmetry unless such an order lowers it. All this is at 0 K, for perfectly ordered crystals, without zero-point energy, spin–orbit coupling or a Hubbard U. VASP gives the energies, forces and stresses, and our own optimiser moves the atoms and the cell, with the stress corrected for the finite cutoff."}, "structure": {"cell": {"a": 5.858, "b": 8.246, "c": 5.823}, "sites": [["Sr", "4c", 0.0263, 0.25, 0.4943], ["Hf", "4a", 0, 0, 0], ["O", "4c", 0.4845, 0.25, 0.5691], ["O", "8d", 0.2179, 0.5363, 0.7178]], "relaxed_in": "BEEF-vdW", "starting_structure": "a calculated one from the Materials Project", "before_relaxation": {"space_group": "Pnma", "cell": {"a": 5.777, "b": 8.141, "c": 5.761}, "sites": [["Sr", "4c", 0.0244, 0.25, 0.4948], ["Hf", "4a", 0, 0, 0], ["O", "4c", 0.4866, 0.25, 0.5663], ["O", "8d", 0.2193, 0.5348, 0.7193]]}}, "values": {"volume_Å3_per_atom": 14.06, "density_g_per_cm3": 7.42, "formation_energy_eV_per_atom": -3.404, "band_gap_eV": 4.28, "least_direct_gap_eV": 4.32, "magnetic_order": "none"}, "notes_on_the_results": {"notes": ["Relaxed SrHfO₃: space group Pnma, 20 atoms in the primitive cell, 14.06 Å³ per atom, 7.42 g/cm³", "Neighbours: Sr has 10 O at 2.55 to 3.29 Å [2 more O at 3.41 Å]. Hf has 6 O at 2.10 Å [HfO₆ octahedron]. O1 has 2 Hf at 2.10 Å (157° apart) and 4 Sr (2 at 2.55 to 2.72 and 2 at 3.20 to 3.29 Å). O2 has 2 Hf at 2.10 Å (158° apart) and 3 Sr (1 at 2.58, 1 at 2.82 and 1 at 2.92 Å). The shortest Sr–Hf distance is 3.46 Å.", "Formation energy: −3.404 eV per atom, from fcc Sr (space group Fm-3m), hcp Hf (space group P6_3/mmc) and O₂ molecules.", "Magnetism: no moments survive from a start with parallel spins.", "Band gap (BEEF-vdW): 4.28 eV, indirect, from the zone-boundary point k = (0.5, 0, 0.5) to Γ. The least direct gap is 4.32 eV, at Γ. Here k is in the reciprocal axes of the conventional cell."]}, "run_times": {"this_calculation": ["VASP, BEEF-vdW single point, 2 runs (20 atoms): 55 s (24 k-points, spin-polarised, light settings) and 87 s (72 k-points) on 32 vCPUs (Intel Xeon).", "The learned potential PET-OMat, finite-difference Hessian to precondition DFT's relaxation (20 atoms): 9 s on 4 vCPUs (AMD EPYC).", "VASP, BEEF-vdW relaxation (20 atoms, 24 k-points, 3 steps): 3.2 min on 32 vCPUs (Intel Xeon).", "VASP, BEEF-vdW single point with band energies (20 atoms, 36 k-points, bands at 112 k-points): 4.6 min on 32 vCPUs (AMD EPYC).", "Together these used 5.4 vCPU-hours."]}}